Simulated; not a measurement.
{"series": "Ga0.75Sc0.25N with 1 X on cation sites, in a cell of 48 formula units, stress-free", "what_changes": "the element X", "about": "These values are gathered from the members' own records, and the series may have further members that aren't given here. A pair of members is compared in the methods that have both. The methods disagree on it if two put it in opposite orders, each by more than any stated margin, and it's otherwise too close to tell if one is within that margin. Signs are counted likewise. A percentage is null where the mean size is within the margin. Agreement between methods doesn't show that they're right.", "quantities": [{"quantity": "the rock salt phase's energy over the wurtzite phase's, in meV per formula unit", "methods_and_checks": ["DFT, from structures that the learned potential PET-MAD proposed. Each semilocal functional has its own relaxations, and any other method is a single point on those of r²SCAN+rVV10. Rock salt's cations are always quasi-random. The nearest checks against measurements follow, for r²SCAN+rVV10. The dopant's share past which rock salt is lower than wurtzite, against where it first appears in films: 33% off on 4 values (mark 25%). This missed our marks. It's 49% against 35 to 40% in AlScN, 37% against 58% in ZnMgO, and 19% against 30% in AlCrN."], "members": [{"member": "B", "r²SCAN+rVV10": 464.0, "r²SCAN": 516.1, "PBEsol": 439.9, "LDA": 438.3, "HSE06": 524.7}, {"member": "Y", "r²SCAN+rVV10": 455.2, "r²SCAN": 511.1, "PBEsol": 428.8, "LDA": 425.5, "HSE06": 518.6}, {"member": "La", "r²SCAN+rVV10": 485.1, "r²SCAN": 539.5, "PBEsol": 453.8, "LDA": 452.6, "HSE06": 548.1}, {"member": "Lu", "r²SCAN+rVV10": 450.8, "r²SCAN": 507.1, "PBEsol": 425.6, "LDA": 421.7, "HSE06": 515.4}, {"member": "Gd", "r²SCAN+rVV10": 464.0, "r²SCAN": 519.8, "PBEsol": 436.5, "LDA": 433.6, "HSE06": 527.9}, {"member": "In", "r²SCAN+rVV10": 468.5, "r²SCAN": 524.9, "PBEsol": 444.5, "LDA": 441.4, "HSE06": 534.1}], "agreement": {"margin": 2.0, "all methods": {"on_each_member's_sign": {"agree": 6, "disagree": 0}, "on_each_pair's_order": {"agree": 14, "disagree": 1}}, "r²SCAN against r²SCAN+rVV10": {"on_each_member's_sign": {"agree": 6, "disagree": 0}, "on_each_pair's_order": {"agree": 14, "disagree": 0, "too_close_to_tell": 1}, "mean_difference": 55.1, "mean_absolute_difference_as_percent_of_the_mean_size": 11.9, "mean_absolute_difference_in_changes_between_members_as_percent_of_their_mean_size": 12.9}, "PBEsol against r²SCAN+rVV10": {"on_each_member's_sign": {"agree": 6, "disagree": 0}, "on_each_pair's_order": {"agree": 14, "disagree": 0, "too_close_to_tell": 1}, "mean_difference": -26.4, "mean_absolute_difference_as_percent_of_the_mean_size": 5.7, "mean_absolute_difference_in_changes_between_members_as_percent_of_their_mean_size": 22.7}, "LDA against r²SCAN+rVV10": {"on_each_member's_sign": {"agree": 6, "disagree": 0}, "on_each_pair's_order": {"agree": 14, "disagree": 0, "too_close_to_tell": 1}, "mean_difference": -29.1, "mean_absolute_difference_as_percent_of_the_mean_size": 6.3, "mean_absolute_difference_in_changes_between_members_as_percent_of_their_mean_size": 21.1}, "HSE06 against r²SCAN+rVV10": {"on_each_member's_sign": {"agree": 6, "disagree": 0}, "on_each_pair's_order": {"agree": 14, "disagree": 0, "too_close_to_tell": 1}, "mean_difference": 63.5, "mean_absolute_difference_as_percent_of_the_mean_size": 13.7, "mean_absolute_difference_in_changes_between_members_as_percent_of_their_mean_size": 14.1}}}, {"quantity": "the wurtzite phase's gap, in eV", "methods_and_checks": ["DFT, from structures that the learned potential PET-MAD proposed. Each semilocal functional has its own relaxations, and any other method is a single point on those of r²SCAN+rVV10. The gap counts a defect's level. The nearest checks against measurements follow. The HSE06 gap, against AlScN, AlBN, AlYN and ZnMgO films: 12% off on 13 values (mark 10%); the changes are 39% off; 7 of 8 go the right way. This missed our marks."], "members": [{"member": "B", "r²SCAN+rVV10": 2.85, "r²SCAN": 2.86, "PBEsol": 2.41, "LDA": 2.62, "HSE06": 3.68}, {"member": "Y", "r²SCAN+rVV10": 2.8, "r²SCAN": 2.81, "PBEsol": 2.36, "LDA": 2.56, "HSE06": 3.62}, {"member": "La", "r²SCAN+rVV10": 2.72, "r²SCAN": 2.72, "PBEsol": 2.27, "LDA": 2.44, "HSE06": 3.56}, {"member": "Lu", "r²SCAN+rVV10": 2.82, "r²SCAN": 2.82, "PBEsol": 2.38, "LDA": 2.58, "HSE06": 3.64}, {"member": "Gd", "r²SCAN+rVV10": 2.8, "r²SCAN": 2.8, "PBEsol": 2.35, "LDA": 2.55, "HSE06": 3.61}, {"member": "In", "r²SCAN+rVV10": 2.75, "r²SCAN": 2.75, "PBEsol": 2.31, "LDA": 2.51, "HSE06": 3.57}], "agreement": {"margin": 0.03, "all methods": {"on_each_member's_sign": {"agree": 6, "disagree": 0}, "on_each_pair's_order": {"agree": 10, "disagree": 0, "too_close_to_tell": 5}}, "r²SCAN against r²SCAN+rVV10": {"on_each_member's_sign": {"agree": 6, "disagree": 0}, "on_each_pair's_order": {"agree": 10, "disagree": 0, "too_close_to_tell": 5}, "mean_difference": 0.00333, "mean_absolute_difference_as_percent_of_the_mean_size": 0.1, "mean_absolute_difference_in_changes_between_members_as_percent_of_their_mean_size": 9.3}, "PBEsol against r²SCAN+rVV10": {"on_each_member's_sign": {"agree": 6, "disagree": 0}, "on_each_pair's_order": {"agree": 10, "disagree": 0, "too_close_to_tell": 5}, "mean_difference": -0.443, "mean_absolute_difference_as_percent_of_the_mean_size": 15.9, "mean_absolute_difference_in_changes_between_members_as_percent_of_their_mean_size": 9.3}, "LDA against r²SCAN+rVV10": {"on_each_member's_sign": {"agree": 6, "disagree": 0}, "on_each_pair's_order": {"agree": 10, "disagree": 0, "too_close_to_tell": 5}, "mean_difference": -0.247, "mean_absolute_difference_as_percent_of_the_mean_size": 8.8, "mean_absolute_difference_in_changes_between_members_as_percent_of_their_mean_size": 32.6}, "HSE06 against r²SCAN+rVV10": {"on_each_member's_sign": {"agree": 6, "disagree": 0}, "on_each_pair's_order": {"agree": 10, "disagree": 0, "too_close_to_tell": 5}, "mean_difference": 0.823, "mean_absolute_difference_as_percent_of_the_mean_size": 29.5, "mean_absolute_difference_in_changes_between_members_as_percent_of_their_mean_size": 20.9}}}, {"quantity": "the barrier to uniform reversal by the layered hexagonal structure, in meV per formula unit", "methods_and_checks": ["DFT, from structures that the learned potential PET-MAD proposed. Each semilocal functional has its own relaxations, and any other method is a single point on those of r²SCAN+rVV10. A barrier is its top over the starting state, so it leaves out the larger climb from any lower structure on the way. Barriers have no measured values. The nearest checks against measurements follow, for r²SCAN+rVV10. The steepest slope of a uniform reversal's energy against its polarisation, in stress-free cells, against alloy films' coercive fields: 4.0 times as large on 9 values (mark 50%). This missed our marks. In clamped AlScN it's 6 times. Films switch by nuclei and moving walls. That slope's relative changes, against those of coercive fields: the changes are 39% off; 12 of 14 go the right way. This met our marks."], "members": [{"member": "B", "r²SCAN+rVV10": 261.4, "r²SCAN": 270.0, "PBEsol": 244.7, "LDA": 249.8, "HSE06": 268.0}, {"member": "Y", "r²SCAN+rVV10": 257.9, "r²SCAN": 268.5, "PBEsol": 237.2, "LDA": 240.7, "HSE06": 265.8}, {"member": "La", "r²SCAN+rVV10": 270.9, "r²SCAN": 280.9, "PBEsol": 248.0, "LDA": 252.6, "HSE06": 278.0}, {"member": "Lu", "r²SCAN+rVV10": 256.2, "r²SCAN": 267.0, "PBEsol": 236.3, "LDA": 239.4, "HSE06": 264.7}, {"member": "Gd", "r²SCAN+rVV10": 261.3, "r²SCAN": 271.9, "PBEsol": 240.2, "LDA": 243.9, "HSE06": 269.4}, {"member": "In", "r²SCAN+rVV10": 268.0, "r²SCAN": 278.6, "PBEsol": 248.3, "LDA": 252.2, "HSE06": 276.5}], "agreement": {"margin": 2.0, "all methods": {"on_each_member's_sign": {"agree": 6, "disagree": 0}, "on_each_pair's_order": {"agree": 11, "disagree": 0, "too_close_to_tell": 4}}, "r²SCAN against r²SCAN+rVV10": {"on_each_member's_sign": {"agree": 6, "disagree": 0}, "on_each_pair's_order": {"agree": 12, "disagree": 0, "too_close_to_tell": 3}, "mean_difference": 10.2, "mean_absolute_difference_as_percent_of_the_mean_size": 3.9, "mean_absolute_difference_in_changes_between_members_as_percent_of_their_mean_size": 12.3}, "PBEsol against r²SCAN+rVV10": {"on_each_member's_sign": {"agree": 6, "disagree": 0}, "on_each_pair's_order": {"agree": 12, "disagree": 0, "too_close_to_tell": 3}, "mean_difference": -20.2, "mean_absolute_difference_as_percent_of_the_mean_size": 7.7, "mean_absolute_difference_in_changes_between_members_as_percent_of_their_mean_size": 34.6}, "LDA against r²SCAN+rVV10": {"on_each_member's_sign": {"agree": 6, "disagree": 0}, "on_each_pair's_order": {"agree": 12, "disagree": 0, "too_close_to_tell": 3}, "mean_difference": -16.2, "mean_absolute_difference_as_percent_of_the_mean_size": 6.2, "mean_absolute_difference_in_changes_between_members_as_percent_of_their_mean_size": 37.2}, "HSE06 against r²SCAN+rVV10": {"on_each_member's_sign": {"agree": 6, "disagree": 0}, "on_each_pair's_order": {"agree": 12, "disagree": 0, "too_close_to_tell": 3}, "mean_difference": 7.78, "mean_absolute_difference_as_percent_of_the_mean_size": 3.0, "mean_absolute_difference_in_changes_between_members_as_percent_of_their_mean_size": 13.4}}}, {"quantity": "the barrier on the lowest free path found, in meV per formula unit", "methods_and_checks": ["DFT, from structures that the learned potential PET-MAD proposed. Each semilocal functional has its own relaxations, and any other method is a single point on those of r²SCAN+rVV10. A barrier is its top over the starting state, so it leaves out the larger climb from any lower structure on the way. On a free path the rows of atoms needn't reverse in step, so its barrier depends on the cell's size. The main method is r²SCAN+rVV10. The other methods have only the saddle that is highest in the main one. Barriers have no measured values. The nearest checks against measurements follow, for r²SCAN+rVV10. The steepest slope of a uniform reversal's energy against its polarisation, in stress-free cells, against alloy films' coercive fields: 4.0 times as large on 9 values (mark 50%). This missed our marks. In clamped AlScN it's 6 times. Films switch by nuclei and moving walls. That slope's relative changes, against those of coercive fields: the changes are 39% off; 12 of 14 go the right way. This met our marks."], "members": [{"member": "B", "r²SCAN+rVV10": 85.5, "r²SCAN": 81.0, "PBEsol": 79.6, "LDA": 84.9, "HSE06": 78.3}, {"member": "Y", "r²SCAN+rVV10": 93.0, "r²SCAN": 88.8, "PBEsol": 87.1, "LDA": 92.2, "HSE06": 86.1}, {"member": "La", "r²SCAN+rVV10": 96.2, "r²SCAN": 90.8, "PBEsol": 89.2, "LDA": 94.8, "HSE06": 87.7}, {"member": "Lu", "r²SCAN+rVV10": 90.7, "r²SCAN": 86.8, "PBEsol": 84.7, "LDA": 89.3, "HSE06": 84.5}, {"member": "Gd", "r²SCAN+rVV10": 93.6, "r²SCAN": 89.4, "PBEsol": 87.7, "LDA": 92.9, "HSE06": 86.7}, {"member": "In", "r²SCAN+rVV10": 94.7, "r²SCAN": 91.0, "PBEsol": 88.5, "LDA": 93.3, "HSE06": 89.1}], "agreement": {"margin": 2.0, "all methods": {"on_each_member's_sign": {"agree": 6, "disagree": 0}, "on_each_pair's_order": {"agree": 8, "disagree": 0, "too_close_to_tell": 7}}, "r²SCAN against r²SCAN+rVV10": {"on_each_member's_sign": {"agree": 6, "disagree": 0}, "on_each_pair's_order": {"agree": 8, "disagree": 0, "too_close_to_tell": 7}, "mean_difference": -4.32, "mean_absolute_difference_as_percent_of_the_mean_size": 4.7, "mean_absolute_difference_in_changes_between_members_as_percent_of_their_mean_size": 15.6}, "PBEsol against r²SCAN+rVV10": {"on_each_member's_sign": {"agree": 6, "disagree": 0}, "on_each_pair's_order": {"agree": 10, "disagree": 0, "too_close_to_tell": 5}, "mean_difference": -6.15, "mean_absolute_difference_as_percent_of_the_mean_size": 6.7, "mean_absolute_difference_in_changes_between_members_as_percent_of_their_mean_size": 9.8}, "LDA against r²SCAN+rVV10": {"on_each_member's_sign": {"agree": 6, "disagree": 0}, "on_each_pair's_order": {"agree": 10, "disagree": 0, "too_close_to_tell": 5}, "mean_difference": -1.05, "mean_absolute_difference_as_percent_of_the_mean_size": 1.1, "mean_absolute_difference_in_changes_between_members_as_percent_of_their_mean_size": 10.1}, "HSE06 against r²SCAN+rVV10": {"on_each_member's_sign": {"agree": 6, "disagree": 0}, "on_each_pair's_order": {"agree": 8, "disagree": 0, "too_close_to_tell": 7}, "mean_difference": -6.88, "mean_absolute_difference_as_percent_of_the_mean_size": 7.5, "mean_absolute_difference_in_changes_between_members_as_percent_of_their_mean_size": 26.5}}}, {"quantity": "the polarisation that reverses by the layered hexagonal structure, in μC/cm²", "methods_and_checks": ["DFT, from structures that the learned potential PET-MAD proposed. Each semilocal functional has its own relaxations, and any other method is a single point on those of r²SCAN+rVV10. The nearest checks against measurements follow, for r²SCAN+rVV10. The polarisation, against the remanent one of AlScN, AlBN, AlYN, AlGdN, GaScN and ZnMgO films: 7% off on 15 values (mark 10%); the changes are 37% off; 6 of 6 go the right way. This met our marks."], "members": [{"member": "B", "r²SCAN+rVV10": 121.4, "r²SCAN": 121.2, "PBEsol": 121.5, "LDA": 123.6}, {"member": "Y", "r²SCAN+rVV10": 119.9, "r²SCAN": 119.7, "PBEsol": 119.9, "LDA": 122.1}, {"member": "La", "r²SCAN+rVV10": 120.0, "r²SCAN": 119.8, "PBEsol": 120.0, "LDA": 122.1}, {"member": "Lu", "r²SCAN+rVV10": 120.1, "r²SCAN": 120.0, "PBEsol": 120.3, "LDA": 122.4}, {"member": "Gd", "r²SCAN+rVV10": 119.9, "r²SCAN": 119.7, "PBEsol": 120.0, "LDA": 122.1}, {"member": "In", "r²SCAN+rVV10": 121.2, "r²SCAN": 120.9, "PBEsol": 121.3, "LDA": 123.5}], "agreement": {"margin": 0.3, "all methods": {"on_each_member's_sign": {"agree": 6, "disagree": 0}, "on_each_pair's_order": {"agree": 8, "disagree": 0, "too_close_to_tell": 7}}, "r²SCAN against r²SCAN+rVV10": {"on_each_member's_sign": {"agree": 6, "disagree": 0}, "on_each_pair's_order": {"agree": 8, "disagree": 0, "too_close_to_tell": 7}, "mean_difference": -0.2, "mean_absolute_difference_as_percent_of_the_mean_size": 0.2, "mean_absolute_difference_in_changes_between_members_as_percent_of_their_mean_size": 8.7}, "PBEsol against r²SCAN+rVV10": {"on_each_member's_sign": {"agree": 6, "disagree": 0}, "on_each_pair's_order": {"agree": 8, "disagree": 0, "too_close_to_tell": 7}, "mean_difference": 0.0833, "mean_absolute_difference_as_percent_of_the_mean_size": 0.1, "mean_absolute_difference_in_changes_between_members_as_percent_of_their_mean_size": 11.3}, "LDA against r²SCAN+rVV10": {"on_each_member's_sign": {"agree": 6, "disagree": 0}, "on_each_pair's_order": {"agree": 8, "disagree": 0, "too_close_to_tell": 7}, "mean_difference": 2.22, "mean_absolute_difference_as_percent_of_the_mean_size": 1.8, "mean_absolute_difference_in_changes_between_members_as_percent_of_their_mean_size": 11.3}}}]}